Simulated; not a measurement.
{"formula": "Sr2Zn3GaSn4", "space_group": "P-4m2", "property": "Bader charges", "method": {"name": "r²SCAN, with Bader's analysis of the density", "program": "our DFT code", "known_error": "In our tests on over 100 crystals, our DFT code's and VASP's mean charges of an element differed by 0.01 e in the median, and by about 0.3 e at most, in perchlorates, where our DFT code's match a calculation with all the electrons."}, "notes": ["Sites are numbered by element in the order of the structure's list, and are given only where an element's atoms differ by 0.05 e or more.", "A Bader charge is not an oxidation state: in a salt it's usually smaller, and in an alloy it also counts how the atoms share the space.", "Our own script averages the atoms' charges, and gives any maximum of the density on a bond between two like atoms of a non-metal or metalloid to those atoms.", "Electrons between the atoms, as in an electride, count as an atom's unless the density has a maximum there.", "The values leave out spin–orbit coupling.", "The remaining notes are on the crystal's structure and ground state.", "r²SCAN puts grey tin, the reference for Sn, about 0.1 eV per atom too far below white tin, the metal (against the real difference in Mehl et al., arXiv:2010.07168). So a metal's formation energy can be about 0.1 eV too high for each Sn atom, as our fit to measured intermetallics also finds, with a wide scatter. That changes its energy above the hull only where elemental Sn is a competing phase."], "values": {"mean_charges_e": {"Sr": 1.42, "Zn": -0.15, "Ga": -0.17, "Sn": -0.56}, "charges_of_unlike_sites_e": {"Zn1": -0.08, "Zn2": -0.18, "Sn1": -0.44, "Sn2": -0.45, "Sn3": -0.67}, "mean_basin_volumes_Å3": {"Sr": 21.0, "Zn": 19.8, "Ga": 22.1, "Sn": 31.1}}, "structure": {"cell": {"a": 4.73, "c": 11.088}, "sites": [["Sr", "2g", 0, 0.5, 0.2452], ["Zn", "1a", 0, 0, 0], ["Zn", "2g", 0, 0.5, 0.6339], ["Ga", "1b", 0.5, 0.5, 0], ["Sn", "1c", 0.5, 0.5, 0.5], ["Sn", "1d", 0, 0, 0.5], ["Sn", "2g", 0, 0.5, 0.8696]], "relaxed_in": "r²SCAN", "starting_structure": "a calculated one from the Alexandria database"}, "ground_state": {"method": "r²SCAN", "program": "our DFT code", "energy_above_hull_meV_per_atom": 22, "magnetic_order": "none"}, "run_times": {"this_property": ["Our DFT code, r²SCAN single point with Bader charges (10 atoms, 384 k-points): 43 s on 4 vCPUs (AMD EPYC)."]}}